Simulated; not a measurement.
{"formula": "CrNpOS2", "space_group": "C2/m", "property": "Bader charges", "method": {"name": "r²SCAN, with Bader's analysis of the density", "program": "our DFT code", "known_error": "In our tests on over 100 crystals, our DFT code's and VASP's mean charges of an element differed by 0.01 e in the median, and by about 0.3 e at most, in perchlorates, where our DFT code's match a calculation with all the electrons."}, "notes": ["Sites are numbered by element in the order of the structure's list, and are given only where an element's atoms differ by 0.05 e or more.", "A Bader charge is not an oxidation state: in a salt it's usually smaller, and in an alloy it also counts how the atoms share the space.", "Our own script averages the atoms' charges, and gives any maximum of the density on a bond between two like atoms of a non-metal or metalloid to those atoms.", "Electrons between the atoms, as in an electride, count as an atom's unless the density has a maximum there.", "The values leave out spin–orbit coupling.", "The remaining notes are on the crystal's structure and ground state.", "A partly filled 5f shell has several states in r²SCAN, and a calculation can end in one that is up to 0.1 eV per atom above the lowest, with another gap and another ranking of the magnetic orders.", "The ground state's moments on neptunium are the spins alone, without the orbital moments that spin–orbit coupling brings. The real moments on neptunium, and their order, may be quite different, or they may vanish.", "r²SCAN puts the filled 5f levels of neptunium too high and the empty ones too low, which can close a gap, and then makes its magnetic order unreliable.", "r²SCAN can give a metal moments that are too large, or that the real one lacks, and can choose the wrong order."], "caution": "The crystal's structure or ground state is in some doubt; see the notes after the results.", "values": {"mean_charges_e": {"Cr": 1.46, "Np": 2.04, "O": -1.31, "S": -1.1}, "charges_of_unlike_sites_e": {"Cr1": 1.37, "Cr2": 1.56}, "mean_basin_volumes_Å3": {"Cr": 9.5, "Np": 18.3, "O": 11.3, "S": 21.9}}, "structure": {"cell": {"a": 11.417, "b": 3.665, "c": 7.923, "beta": 90.89}, "sites": [["Cr", "2a", 0, 0, 0], ["Cr", "2d", 0, 0.5, 0.5], ["Np", "4i", 0.2341, 0, 0.2898], ["O", "4i", 0.3335, 0, 0.5612], ["S", "4i", 0.0453, 0, 0.6983], ["S", "4i", 0.3619, 0, 0.9678]], "relaxed_in": "r²SCAN", "starting_structure": "a calculated one from the Open Quantum Materials Database"}, "ground_state": {"method": "r²SCAN", "program": "our DFT code", "energy_above_hull_meV_per_atom": 0, "magnetic_order": "ferrimagnetic", "kind_of_order_is_decided_in_this_method": false}, "notes_on_the_results": {"notes": ["The remaining notes are on the crystal's structure and ground state.", "The magnetic order is undecided, since the lowest states are too close to rank with confidence.", "The ground state's bands, in r²SCAN, touch or overlap only slightly, and that functional can close a real gap.", "Spin–orbit coupling takes the ground state's density of states at the Fermi level from 0.03 to 0.13 per eV per atom."]}, "run_times": {"this_property": ["Our DFT code, r²SCAN single point with Bader charges (10 atoms, 588 k-points, spin-polarised): 38 s on 16 vCPUs (AMD EPYC)."]}}